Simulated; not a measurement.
{"formula": "Mo2N", "space_group": "Pmmn", "property": "band gap", "method": {"name": "HSE06, without phonons or spin–orbit coupling", "program": "dft", "known_error": "In our tests HSE06 closed several narrow gaps, of up to 0.3 eV, and an optical one of 0.75 eV. A zero can also be false where the real crystal has a lower symmetry."}, "notes": ["The calculation keeps the crystal's symmetry, so it could miss a gap that needs orbitals or charges to order, or atoms to pair."], "structure": {"origin_choice": 2, "cell": {"a": 2.882, "b": 4.187, "c": 5.944}, "sites": [["Mo", "2a", 0.25, 0.25, 0.1166], ["Mo", "2a", 0.25, 0.25, 0.6646], ["N", "2b", 0.25, 0.75, 0.6208]], "relaxed_in": "r²SCAN", "starting_structure": "a calculated one from the Open Quantum Materials Database"}, "values": {"band_gap_eV": 0.0}, "measured": ["Measured on Mo2N (phase not stated): band gap 0 eV (a metal, no gap)."], "ground_state": {"method": "r²SCAN", "program": "dft", "energy_above_hull_meV_per_atom": 2, "band_gap_eV": 0.0, "magnetic_order": "none"}, "run_times": {"this_property": ["HSE06 single point with band energies (6 atoms, 256 k-points, bands at 5 k-points): 41 s on 16 vCPUs (AMD EPYC).", "HSE06 single point (6 atoms, 256 k-points): 32 s on 16 vCPUs (AMD EPYC).", "Together these used 19 vCPU-minutes."]}}